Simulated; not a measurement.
{"material": "amorphous SiO₂/largely crystalline HfO₂ with an oxide layer of 50% B and 50% Mo", "family": "dipole layers between amorphous silica and largely crystalline hafnia", "design": {"dopant": "Mo", "codopant": "B", "share": 50}, "added_cations_1e14_per_cm2": {"B": 3.63, "Mo": 3.63}, "method": "Learned potentials made this structure. NEP89 quenched the two films, and PET-MAD relaxed them, and then, with every mass set to 25 u, melted the middle of the stack at 5000 K, held it at 3200 K for 4.5 ps, cooled it to 1400 K in 9 ps and then to 100 K, and relaxed it. r²SCAN at 500 eV (PAW, Γ point, dipole correction) then relaxed it for up to 12 steps, towards 0.12 eV/Å. Atoms tagged 0 stayed where the potentials put them, and those tagged 2 moved as one body. The undoped stacks' and crystalline oxides' values were calculated beforehand in the DFT code, with the same PAW files. A threshold shift is the vacuum step of a blank, which is the same stack with a layer of HfO₂, less this stack's.", "check_against_measurements": "This method missed its check: for six elements, differences between mean shifts were 0.32 V off, where 0.25 was allowed and predicting no change gives 0.44. That supports a large change's direction, and not its size. The other quantities are unchecked. No measured shift was compared for B. No measured shift was compared for Mo.", "limits": "There is no silicon channel, gate metal or fixed charge, and the layer was put at the interface by hand. The potentials have no explicit long-range electrostatics. PET-MAD's energies favour large dipoles more than r²SCAN's do, so it probably exaggerates differences between layers. The slab's free faces can set its gap. The melt's height is fixed by an assumed volume for each oxide, which the added thickness mostly repeats.", "note": "This is one small glass. Its step scatters from glass to glass by 0.6 to 1.2 V, depending on the layer, so only the mean of many is a prediction. A state's shares are as the DFT code divides it among the atoms, and another division would give other shares.", "zero_of_the_shifts": "The blank only adds HfO₂ to HfO₂, which should shift nothing, yet its vacuum step lies 0.26 ± 0.05 V from that of the stack with no layer, for an unknown cause. So the zero of these shifts is unsure by about that much, and those from the blank were mostly more negative than the measured ones. This layer's mean shift is negative from the blank and positive from the stack with no layer, so the calculation doesn't show which way it moves a threshold.", "threshold_shift_of_all_cells_V": {"mean": -0.224, "standard_error": 0.072, "cells": 122, "mean_from_the_stack_with_no_layer": 0.048}, "r2SCAN": {"vacuum_step_hafnia_less_silica_eV": -0.083, "slab_gap_eV": 1.315, "highest_filled_state_shares": {"O": 0.96, "Si": 0.0, "Hf": 0.04, "B": 0.0, "Mo": 0.0}, "lowest_empty_state_shares": {"O": 0.38, "Si": 0.02, "Hf": 0.0, "B": 0.02, "Mo": 0.59}, "threshold_shift_V": -0.833, "largest_force_left_eV_per_angstrom": 0.13, "dopants": {"B": {"effective_coordination_number": 2.72, "oxygen_bond_angstrom": 1.345, "share_of_its_oxygens_on_Si": 0.36, "share_of_its_oxygens_on_Hf": 0.55}, "Mo": {"effective_coordination_number": 4.23, "oxygen_bond_angstrom": 1.796, "share_of_its_oxygens_on_Si": 0.24, "share_of_its_oxygens_on_Hf": 0.53}}, "Si_O_Si_bridges": 42, "oxygens_on_one_Si": 12, "O_O_bonds": 0}, "structure_from_the_learned_potentials": {"cell_angstrom": [10.5, 10.5, 30.0], "elements": "O O O O O O O O O O Si O O Si O Si O Si Si Si O O Si O Si Si O O O O O O O O O Si Si Si Si O O O O Si Si Si Si O O O O O O Si O Si Si Si O Si Si O O O Si O O O O O O O O O Hf O O Hf O O O O Hf Hf O Hf Hf O O O O O O O Hf Hf Hf O O O Hf O O O O Hf O O O O O Hf Hf O O O O Hf O O O Hf Hf O O Hf Hf O O O Hf O Hf O O Hf Hf O Hf O Hf O O O O B O B O O O O O O B O Mo O O O B Mo O Mo Mo O O O O O", "tags": "11111101011001100110110011000111111010000000110010101101010001010100000021221212222211112112111112211221111222121222221121212211222221111121221111111111111111111111111111", "positions_angstrom": [[4.593, 3.971, 12.246], [0.646, 6.824, 10.547], [9.535, 9.949, 11.047], [1.341, 0.49, 10.145], [10.052, 4.496, 10.923], [3.237, 8.55, 20.467], [4.453, 9.65, 6.923], [5.699, 1.709, 12.859], [8.537, 1.467, 6.475], [8.554, 6.612, 11.052], [4.648, 5.568, 12.287], [7.376, 3.233, 5.162], [0.946, 4.693, 7.164], [4.296, 2.393, 12.33], [5.755, 0.078, 10.735], [6.876, 3.673, 9.085], [5.668, 2.308, 6.687], [5.88, 9.195, 11.556], [1.915, 2.001, 10.395], [7.638, 4.477, 6.203], [7.189, 4.603, 10.335], [6.979, 2.103, 9.554], [7.037, 1.801, 5.947], [3.736, 7.984, 8.982], [7.047, 1.408, 13.762], [10.41, 10.289, 9.717], [4.227, 7.091, 6.576], [0.634, 2.072, 6.755], [2.06, 8.692, 7.057], [9.059, 6.469, 14.943], [3.472, 1.94, 10.998], [4.111, 6.122, 10.827], [7.274, 9.048, 12.323], [7.661, 2.595, 14.604], [8.084, 4.653, 12.841], [10.15, 5.696, 7.187], [7.505, 5.506, 11.652], [1.544, 3.213, 7.493], [5.978, 0.838, 9.334], [6.539, 0.26, 5.57], [0.088, 8.867, 8.889], [5.784, 6.479, 8.552], [7.687, 3.846, 7.701], [4.573, 2.698, 7.813], [4.019, 6.483, 15.319], [4.844, 7.08, 9.722], [0.469, 8.68, 7.307], [9.09, 5.178, 6.062], [5.869, 8.045, 10.466], [5.279, 3.87, 8.727], [5.32, 7.087, 20.073], [10.352, 9.984, 6.531], [1.171, 2.67, 11.647], [8.717, 9.785, 12.451], [9.738, 0.863, 8.662], [0.591, 4.09, 12.11], [5.798, 6.813, 6.945], [9.809, 5.948, 10.251], [4.536, 1.378, 8.768], [9.944, 0.983, 7.061], [3.575, 8.362, 7.393], [6.156, 6.135, 12.303], [6.461, 5.6, 6.116], [8.269, 0.781, 12.902], [6.073, 9.755, 6.786], [4.675, 3.592, 15.562], [9.519, 5.755, 8.68], [6.605, 8.215, 6.634], [3.15, 3.108, 7.152], [6.627, 10.364, 8.202], [1.504, 2.949, 9.08], [10.481, 7.232, 6.79], [4.623, 1.432, 23.021], [8.784, 7.25, 18.667], [1.121, 8.153, 24.411], [1.118, 9.407, 22.828], [10.104, 9.178, 16.317], [6.37, 5.568, 23.31], [7.05, 10.364, 17.363], [1.123, 6.681, 23.023], [6.369, 4.194, 24.781], [8.117, 9.409, 22.828], [9.87, 5.57, 23.31], [4.622, 2.901, 24.412], [3.909, 6.1, 13.682], [0.687, 0.867, 19.757], [8.009, 0.247, 20.268], [9.616, 9.875, 19.398], [8.12, 6.684, 23.02], [4.594, 2.997, 20.336], [4.727, 0.105, 19.25], [1.124, 4.155, 22.831], [9.528, 8.951, 13.601], [6.995, 5.431, 18.533], [4.688, 5.108, 20.475], [1.022, 5.279, 20.284], [0.011, 8.339, 18.371], [2.872, 1.754, 24.838], [2.87, 4.194, 24.789], [1.276, 7.6, 14.41], [9.14, 3.277, 20.783], [9.866, 1.755, 24.838], [2.872, 7.005, 24.838], [7.624, 4.672, 16.188], [0.06, 6.877, 16.866], [8.864, 4.181, 14.556], [9.701, 5.297, 21.187], [6.37, 9.445, 24.786], [8.121, 1.437, 23.012], [4.621, 6.683, 23.019], [2.425, 0.273, 20.894], [9.868, 0.319, 23.311], [0.64, 3.254, 17.716], [6.369, 7.002, 24.837], [9.87, 7.005, 24.836], [4.627, 9.408, 22.826], [4.618, 4.156, 22.829], [2.87, 0.319, 23.31], [7.839, 2.205, 19.812], [6.257, 0.287, 21.263], [1.12, 1.432, 23.028], [5.134, 9.112, 20.708], [4.622, 8.153, 24.41], [9.704, 1.116, 21.192], [2.871, 9.446, 24.779], [8.12, 2.903, 24.407], [5.881, 4.597, 17.036], [5.429, 2.62, 17.828], [8.121, 4.161, 22.825], [6.375, 1.752, 24.835], [8.12, 8.153, 24.412], [9.869, 4.196, 24.782], [6.373, 0.316, 23.31], [0.074, 1.445, 17.984], [1.951, 2.911, 16.101], [8.982, 5.606, 17.394], [7.352, 6.782, 20.039], [2.205, 7.702, 12.016], [1.12, 2.904, 24.415], [6.547, 5.278, 21.22], [2.871, 5.566, 23.315], [9.866, 9.446, 24.783], [3.706, 8.101, 15.14], [2.934, 5.833, 16.388], [3.232, 2.127, 13.554], [1.517, 6.579, 11.558], [6.574, 0.263, 14.904], [2.45, 9.574, 20.171], [1.89, 4.866, 18.337], [2.257, 10.012, 13.63], [0.077, 3.9, 13.595], [9.668, 4.409, 18.841], [2.656, 2.015, 18.586], [4.211, 5.155, 18.345], [3.002, 5.333, 17.677], [0.619, 3.018, 20.129], [10.177, 7.886, 15.086], [4.596, 9.002, 12.581], [5.444, 6.211, 15.944], [7.139, 8.769, 20.178], [6.81, 0.081, 16.176], [4.356, 1.842, 19.008], [1.622, 9.606, 19.045], [3.434, 2.336, 15.363], [3.0, 8.537, 13.459], [10.066, 4.136, 16.314], [3.926, 0.895, 16.108], [2.863, 5.463, 21.124], [1.687, 5.347, 12.119], [0.817, 7.055, 19.62]]}, "structure_after_r2SCAN": {"cell_angstrom": [10.5, 10.5, 30.0], "elements": "O O O O O O O O O O Si O O Si O Si O Si Si Si O O Si O Si Si O O O O O O O O O Si Si Si Si O O O O Si Si Si Si O O O O O O Si O Si Si Si O Si Si O O O Si O O O O O O O O O Hf O O Hf O O O O Hf Hf O Hf Hf O O O O O O O Hf Hf Hf O O O Hf O O O O Hf O O O O O Hf Hf O O O O Hf O O O Hf Hf O O Hf Hf O O O Hf O Hf O O Hf Hf O Hf O Hf O O O O B O B O O O O O O B O Mo O O O B Mo O Mo Mo O O O O O", "tags": "11111101011001100110110011000111111010000000110010101101010001010100000021221212222211112112111112211221111222121222221121212211222221111121221111111111111111111111111111", "positions_angstrom": [[4.569, 4.046, 12.23], [0.638, 6.846, 10.493], [9.467, 10.034, 11.006], [1.331, 0.499, 10.155], [10.01, 4.561, 10.949], [3.252, 9.261, 20.288], [4.453, 9.65, 6.923], [5.595, 1.774, 12.95], [8.537, 1.467, 6.475], [8.499, 6.712, 10.905], [4.612, 5.644, 12.246], [7.376, 3.233, 5.162], [0.946, 4.693, 7.164], [4.221, 2.483, 12.359], [5.792, 0.124, 10.751], [6.876, 3.673, 9.085], [5.668, 2.308, 6.687], [5.885, 9.22, 11.538], [1.894, 2.014, 10.403], [7.638, 4.477, 6.203], [7.2, 4.569, 10.379], [6.982, 2.104, 9.532], [7.037, 1.801, 5.947], [3.736, 7.984, 8.982], [7.004, 1.568, 13.761], [10.405, 10.297, 9.711], [4.227, 7.091, 6.576], [0.634, 2.072, 6.755], [2.06, 8.692, 7.057], [8.941, 7.049, 15.083], [3.451, 1.97, 11.017], [4.085, 6.145, 10.775], [7.269, 9.078, 12.333], [7.659, 2.814, 14.476], [8.196, 5.055, 12.893], [10.15, 5.696, 7.187], [7.497, 5.625, 11.599], [1.544, 3.213, 7.493], [5.978, 0.838, 9.334], [6.539, 0.26, 5.57], [0.088, 8.867, 8.889], [5.784, 6.479, 8.552], [7.687, 3.846, 7.701], [4.573, 2.698, 7.813], [4.047, 6.798, 15.163], [4.854, 7.106, 9.712], [0.469, 8.68, 7.307], [9.09, 5.178, 6.062], [5.885, 8.087, 10.426], [5.279, 3.87, 8.727], [5.338, 7.754, 19.894], [10.352, 9.984, 6.531], [1.142, 2.723, 11.62], [8.664, 9.913, 12.417], [9.738, 0.863, 8.662], [0.579, 4.144, 12.103], [5.798, 6.813, 6.945], [9.79, 5.994, 10.233], [4.536, 1.378, 8.768], [9.944, 0.983, 7.061], [3.575, 8.362, 7.393], [6.122, 6.193, 12.233], [6.461, 5.6, 6.116], [8.131, 0.893, 12.838], [6.073, 9.755, 6.786], [4.69, 3.984, 15.42], [9.519, 5.755, 8.68], [6.605, 8.215, 6.634], [3.15, 3.108, 7.152], [6.627, 10.364, 8.202], [1.504, 2.949, 9.08], [10.481, 7.232, 6.79], [4.626, 2.216, 22.743], [8.807, 7.919, 18.377], [1.124, 8.937, 24.132], [1.122, 10.191, 22.549], [10.223, 9.734, 16.168], [6.373, 6.352, 23.032], [7.348, 11.328, 17.548], [1.126, 7.465, 22.745], [6.372, 4.978, 24.502], [8.12, 10.193, 22.55], [9.874, 6.354, 23.032], [4.626, 3.685, 24.134], [3.882, 6.279, 13.586], [0.657, 1.555, 19.615], [7.924, 0.982, 19.696], [9.669, 10.471, 19.306], [8.124, 7.468, 22.742], [4.455, 3.623, 20.209], [4.688, 0.699, 19.013], [1.127, 4.94, 22.552], [9.564, 9.241, 13.567], [7.008, 6.158, 18.231], [4.701, 5.744, 20.339], [1.034, 5.894, 20.179], [0.082, 8.976, 18.262], [2.876, 2.538, 24.56], [2.874, 4.979, 24.511], [1.289, 7.877, 14.256], [9.012, 3.993, 20.552], [9.869, 2.539, 24.56], [2.876, 7.789, 24.56], [7.653, 4.913, 16.121], [0.222, 7.409, 16.768], [8.885, 4.358, 14.544], [9.661, 6.041, 20.929], [6.373, 10.229, 24.508], [8.124, 2.221, 22.734], [4.624, 7.468, 22.741], [2.528, 1.037, 20.659], [9.872, 1.103, 23.033], [0.613, 3.902, 17.622], [6.373, 7.786, 24.559], [9.874, 7.789, 24.558], [4.63, 10.192, 22.547], [4.621, 4.94, 22.551], [2.874, 1.103, 23.032], [7.718, 3.034, 19.508], [6.335, 0.994, 20.944], [1.123, 2.216, 22.749], [5.164, 9.772, 20.494], [4.626, 8.937, 24.132], [9.562, 1.883, 20.854], [2.874, 10.23, 24.501], [8.124, 3.687, 24.128], [5.902, 5.056, 16.919], [5.298, 3.166, 17.739], [8.124, 4.945, 22.546], [6.378, 2.536, 24.557], [8.123, 8.937, 24.133], [9.872, 4.98, 24.504], [6.376, 1.1, 23.032], [-0.072, 2.118, 17.884], [1.938, 3.428, 16.016], [8.932, 6.224, 17.162], [7.372, 7.481, 19.762], [2.207, 7.776, 11.878], [1.124, 3.689, 24.136], [6.604, 5.943, 20.937], [2.875, 6.351, 23.037], [9.869, 10.23, 24.505], [3.683, 8.396, 14.968], [2.98, 6.193, 16.25], [3.133, 2.329, 13.566], [1.522, 6.631, 11.499], [6.689, 0.567, 15.116], [2.503, 10.302, 19.966], [1.93, 5.446, 18.26], [2.227, 10.246, 13.309], [0.063, 3.917, 13.58], [9.616, 5.05, 18.63], [2.522, 2.635, 18.441], [4.265, 5.717, 18.23], [3.047, 5.83, 17.58], [0.593, 3.729, 19.957], [10.264, 8.294, 15.112], [4.569, 9.062, 12.49], [5.506, 6.596, 15.731], [7.122, 9.47, 19.789], [7.027, 0.729, 16.354], [4.211, 2.428, 18.926], [1.646, 10.316, 18.87], [3.402, 2.76, 15.335], [2.901, 8.724, 13.306], [10.14, 4.781, 16.14], [3.864, 1.362, 16.177], [2.891, 6.214, 20.906], [1.67, 5.411, 12.103], [0.848, 7.683, 19.466]]}, "run_times": ["melt and quench of 2 cells with the learned potential PET-MAD, 64 runs (170 atoms): 2,168 to 5,358 s each on 4 vCPUs (AMD EPYC, Intel Xeon).", "r²SCAN relaxation, 128 runs (170 atoms): 112 to 1,341 s each on 16 vCPUs (AMD EPYC, Intel Xeon).", "HSE06 single point, 4 runs (170 atoms): 652 to 922 s each on 16 vCPUs (AMD EPYC, Intel Xeon)."]}